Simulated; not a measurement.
{"formula": "La3Pd4Ga7", "space_group": "C2/m", "property": "relaxed structure and formation energy", "method": {"name": "r²SCAN", "program": "dft", "known_error": "On alloys and other crystals with few anions or none in our tests, it missed measured formation enthalpies by 0.05 eV per atom and volumes by 1.5% on average. Its competing phases and elements may have used any of our builds. Put on one zero, their energies agreed within 0.13 meV per atom in nine of ten, but about one magnetic run in fifty ended in another state."}, "notes": ["The hull is built from a list of measured and predicted phases of these elements, in the same method. Most of those were relaxed by a learned potential and then loosely by DFT, which in a few left the potential's cell as it was.", "In our tests the cohesive energies of 22 transition metals missed by 0.4 eV per atom on average, and a compound carries its elements' errors in proportion.", "The states at the Fermi level are averaged over about 0.1 eV.", "A label such as La1 counts that element's sites, in the structure's order.", "The formation energy is relative to double hcp La, fcc Pd (ferromagnetic in r²SCAN, unlike the real metal; the moments lower that metal by about 10 meV per Pd atom) and α-Ga.", "Our list of phases has no other structure of this formula, so none was compared."], "structure": {"cell": {"a": 15.885, "b": 4.453, "c": 9.346, "beta": 123.55}, "sites": [["La", "2a", 0, 0, 0], ["La", "4i", 0.3088, 0, 0.306], ["Pd", "4i", 0.1236, 0, 0.8545], ["Pd", "4i", 0.3426, 0, 0.7098], ["Ga", "2c", 0, 0, 0.5], ["Ga", "4i", 0.1509, 0, 0.4256], ["Ga", "4i", 0.325, 0, 0.9707], ["Ga", "4i", 0.501, 0, 0.7132]], "relaxed_in": "r²SCAN", "before_relaxation": {"source": "a guess, made by putting other elements into a known structure and scaling its cell", "space_group": "C2/m", "cell": {"a": 16.043, "b": 4.368, "c": 9.683, "beta": 123.39}, "sites": [["La", "2a", 0, 0, 0], ["La", "4i", 0.3099, 0, 0.3034], ["Pd", "4i", 0.1186, 0, 0.843], ["Pd", "4i", 0.3378, 0, 0.7236], ["Ga", "2c", 0, 0, 0.5], ["Ga", "4i", 0.1604, 0, 0.429], ["Ga", "4i", 0.318, 0, 0.9709], ["Ga", "4i", 0.4954, 0, 0.7145]]}}, "values": {"formation_energy_eV_per_atom": -0.793, "energy_above_hull_meV_per_atom": 61, "cohesive_energy_eV_per_atom": 4.23, "band_gap_eV": 0.0, "states_at_fermi_level_per_eV_per_atom": 0.45, "unenhanced_sommerfeld_coefficient_mJ_per_K2_per_mol_of_atoms": 1.07, "density_g_per_cm3": 8.02, "volume_Å3_per_atom": 19.68, "magnetic_order": "none", "dimensions_of_bonding": 3, "is_polar": false, "nearest_neighbours_Å": {"Pd–Ga": 2.5, "La–Pd": 2.94, "La–Ga": 3.12}, "neighbours": {"La1": "6 Pd (2 at 2.94 and 4 at 3.33 Å, the nearest two 180° apart) and 10 Ga (2 at 3.32, 4 at 3.45 and 4 at 3.49 Å)", "La2": "10 Ga at 3.12 to 3.37 Å and 6 Pd at 3.19 to 3.57 Å", "Pd1": "6 Ga at 2.61 to 2.77 Å and 4 La (1 at 2.94, 2 at 3.19 and 1 at 3.57 Å)", "Pd2": "5 Ga at 2.50 to 2.72 Å and 5 La (2 at 3.22, 2 at 3.33 and 1 at 3.51 Å)", "Ga1": "2 Pd at 2.76 Å, 6 Ga (2 at 2.84 and 4 at 2.98 Å) and 4 La at 3.37 Å [distorted cuboctahedron]", "Ga2": "3 Pd (2 at 2.59 and 1 at 2.72 Å), 3 Ga (1 at 2.84 and 2 at 3.00 Å) and 4 La (2 at 3.14, 1 at 3.26 and 1 at 3.32 Å)", "Ga3": "4 Pd (1 at 2.60, 2 at 2.61 and 1 at 2.75 Å), 1 Ga at 2.71 Å and 5 La (2 at 3.18, 1 at 3.28 and 2 at 3.45 Å)", "Ga4": "3 Pd (1 at 2.50 and 2 at 2.77 Å), 5 Ga (1 at 2.71, 2 at 2.98 and 2 at 3.00 Å) and 4 La (1 at 3.12, 1 at 3.31 and 2 at 3.49 Å)"}, "lowest_mixture_of_other_formulas": [{"formula": "La2Pd3Ga5", "space_group": "Ibam", "share_of_atoms": 0.893, "formation_energy_eV_per_atom": -0.854, "structure_is_from": "Alexandria"}, {"formula": "LaGa2", "space_group": "P6/mmm", "share_of_atoms": 0.054, "formation_energy_eV_per_atom": -0.819, "structure_is_from": "the Materials Project"}, {"formula": "LaPdGa", "space_group": "Pnma", "share_of_atoms": 0.054, "formation_energy_eV_per_atom": -0.89, "structure_is_by_analogy": true}], "energy_above_that_mixture_meV_per_atom": 61}, "notes_on_the_results": {"notes": ["DFT reaches this structure both by itself and after a learned potential has taken the relaxation's first steps. No distortion of lower symmetry was looked for, except any that an order of spins or orbitals brings, so the crystal may be unstable against one.", "No lower state came from starting with parallel or opposed spins."]}, "run_times": {"relaxation_and_ground_state": ["The learned potential PET-MAD, first guess at the structure, which DFT may not use (14 atoms): 14 s on 4 vCPUs (AMD EPYC).", "r²SCAN single point, 5 runs (14 atoms): from 15 s (135 k-points, light settings) to 26 s (144 k-points, light settings) on 4 vCPUs, summing to 89 s.", "r²SCAN single point, 10 runs: from 9 s (14 atoms, 135 k-points, spin-polarised, light settings) to 44 s (28 atoms, 80 k-points, spin-polarised, light settings) on 16 vCPUs, summing to 4.8 min.", "r²SCAN relaxation, 2 runs (14 atoms): 19 s (48 k-points, 6 steps) and 32 s (135 k-points, 7 steps) on 16 vCPUs (Intel Xeon).", "r²SCAN single point with band energies (14 atoms, 189 k-points, bands at 241 k-points): 47 s on 16 vCPUs (Intel Xeon).", "Together these used 1.8 vCPU-hours."]}}